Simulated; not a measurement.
{"formula": "Ba6GaSi2", "space_group": "Immm", "property": "orbital make-up of the electronic states", "method": {"name": "r²SCAN, with Löwdin's projections of the states", "program": "our DFT code", "known_error": "In our tests on 61 crystals, our DFT code and VASP agreed within 0.05 eV on a centre and 1 point on a share nine times in ten, but another choice of orbitals often changes a share by 10 to 60% of itself, and typically moves a centre by 0.1 eV, or by 0.3 for an early metal's d and 0.7 for a metal's p."}, "notes": ["Our DFT code projects the states on free atoms' orbitals, made orthogonal by Löwdin's method, and our own script averages over energy, so counts and shares are approximate.", "A shell's centre is the mean energy of the middle 80% of its filled states, over all its element's atoms, and its marks are the means around their 10% and 90% points. Its count includes its share of the bonds, so a formally empty shell has one too.", "Energies are from the Fermi level, and states are counted down to −17 eV. A shell may have gaps between its marks, so its centre is a mean and needn't be a level. Weight in a distant band can pull a mark far out, and the centre too.", "Densities of states are of both spins, and are converged to about 5%, except beside narrow peaks and in dips. Those at the Fermi level are averaged over about 0.1 eV, so beside a steep edge they take in its tail.", "The rest of the states lies in shells that aren't named, such as most elements' outer s, or in no orbital, as between the atoms. Most metals' empty p shells aren't projected on, so their neighbours' counts and shares take in part of that weight.", "The empty d shell of Ba is projected on for the shares, and not for the counts.", "The d shell of Ba is wide enough to take in part of the neighbours' states, so its weight at the Fermi level can be too high.", "These states are calculated without spin–orbit coupling, which would split Ba 5p."], "caution": "The crystal's structure or ground state is in some doubt; see the notes after the results.", "values": {"filled_shells": {"Ba 5p": {"electrons_per_atom": 6.0, "centre_eV": -14.19, "lower_mark_eV": -14.6, "upper_mark_eV": -13.8}, "Ga 4s": {"electrons_per_atom": 1.7, "centre_eV": -5.18, "lower_mark_eV": -5.8, "upper_mark_eV": -4.4}, "Ga 4p": {"electrons_per_atom": 3.2, "centre_eV": -0.6, "lower_mark_eV": -2.0, "upper_mark_eV": -0.1}, "Si 3p": {"electrons_per_atom": 4.0, "centre_eV": -1.29, "lower_mark_eV": -4.2, "upper_mark_eV": -0.3}}, "states_at_the_fermi_level_per_eV_per_atom": 0.26, "mean_states_per_eV_per_atom_in_ranges_from_the_fermi_level": {"−1.5 to 0 eV": 0.9, "−0.3 to 0 eV": 0.9, "0 to 0.3 eV": 0.25, "0 to 1.5 eV": 0.84}, "shares_at_the_fermi_level_percent": {"Ba 5d": 44, "Ga 4p": 27, "Si 3p": 17, "the rest": 12}, "states_at_the_fermi_level_per_eV_per_atom_of_its_element": {"Ba 5d": 0.17, "Ga 4s": 0.006, "Ga 4p": 0.63, "Si 3p": 0.19}}, "structure": {"cell": {"a": 11.145, "b": 11.412, "c": 11.734}, "sites": [["Ba", "8l", 0, 0.2011, 0.2288], ["Ba", "8m", 0.3031, 0, 0.3254], ["Ba", "8n", 0.2844, 0.1772, 0], ["Ga", "2a", 0, 0, 0], ["Ga", "2c", 0.5, 0.5, 0], ["Si", "4g", 0, 0.3864, 0], ["Si", "4j", 0.5, 0, 0.1044]], "relaxed_in": "r²SCAN", "starting_structure": "a calculated one from the Alexandria database"}, "ground_state": {"method": "r²SCAN", "program": "our DFT code", "energy_above_hull_meV_per_atom": 70, "magnetic_order": "antiferromagnetic"}, "notes_on_the_results": {"notes": ["Within 1.5 eV of the Fermi level the density of states, per eV and atom and averaged over about 0.1 eV, is highest (1.49) at the upper end of that range. Within 1.5 eV of the Fermi level it is lowest (0.23) at +0.05 eV.", "The remaining notes are on the crystal's structure and ground state.", "DFT often gives a metal weak moments that the real one lacks, so this one's may not be real.", "In its magnetic order, a distortion strains the crystal by up to 0.3% and shifts atoms by up to 0.05 Å, which is averaged out in the structure that is given."]}, "run_times": {"this_property": ["Our DFT code, r²SCAN single point with density of states, 2 runs (36 atoms, 48 k-points, 196-point k-mesh for the density of states, spin-polarised): 37 to 42 min each on 16 vCPUs (AMD EPYC).", "Our DFT code, r²SCAN single point with density of states, 2 runs (36 atoms, 144 k-points, 196-point k-mesh for the density of states, spin-polarised): 69 to 75 min each on 32 vCPUs (Intel Xeon).", "Our DFT code, r²SCAN single point with density of states, with its SCF unconverged, 2 runs (36 atoms, 144 k-points, 196-point k-mesh for the density of states, spin-polarised): 2.9 h each on 16 vCPUs (AMD EPYC).", "Together these used 190 vCPU-hours.", "Of these, the runs added for the analysis of the shells (methods run: r²SCAN) used 94 vCPU-hours.", "Of these, the runs added for the analysis of the Fermi level (methods run: r²SCAN) used 96 vCPU-hours.", "A calculation may also rest on runs that weren't added for it."]}}